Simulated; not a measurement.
{"formula": "Tm15S22", "space_group": "C2/m", "property": "electric field gradients and quadrupole couplings", "method": {"name": "r²SCAN", "program": "our DFT code", "known_error": "In our tests on 74 crystals, 83 quadrupole couplings of various elements lay typically 10% from the measured ones, and within 25% four times in five, though small ones can be far off."}, "notes": ["The gradients are for atoms at rest. Vzz is the tensor's principal value of largest size. A coupling is the size of eQVzz/h, for the isotope's tabulated quadrupole moment Q (Stone, IAEA, INDC(NDS)-0833, 2021). A site's number counts its element's sites in the structure's order.", "In our tests on five metals of lanthanides with 4f in the core, each relaxed in both codes, our DFT code's and VASP's gradients at atoms other than the lanthanide and Pt differed by up to a quarter, and small ones and their asymmetries by more.", "Any hyperfine field from the 4f moments of Tm is left out.", "The remaining notes are on the crystal's structure and ground state.", "Tm is calculated as trivalent, with its 4f electrons held in the core, so their moment and levels are left out. Its PAW file is pslibrary's, regenerated with an added f projector that was set by agreement with VASP."], "caution": "Some of these results are doubtful; see the notes after them.", "structure": {"cell": {"a": 38.459, "b": 3.834, "c": 11.136, "beta": 90.78}, "sites": [["Tm", "2a", 0, 0, 0], ["Tm", "4i", 0.0684, 0, 0.3575], ["Tm", "4i", 0.1053, 0, 0.0121], ["Tm", "4i", 0.2015, 0, 0.9451], ["Tm", "4i", 0.2657, 0, 0.3536], ["Tm", "4i", 0.343, 0, 0.6924], ["Tm", "4i", 0.3662, 0, 0.3402], ["Tm", "4i", 0.4598, 0, 0.2709], ["S", "4i", 0.0068, 0, 0.2388], ["S", "4i", 0.0906, 0, 0.7536], ["S", "4i", 0.1333, 0, 0.4626], ["S", "4i", 0.1668, 0, 0.1512], ["S", "4i", 0.1864, 0, 0.6933], ["S", "4i", 0.2551, 0, 0.121], ["S", "4i", 0.2798, 0, 0.5927], ["S", "4i", 0.3525, 0, 0.0908], ["S", "4i", 0.4067, 0, 0.7928], ["S", "4i", 0.4478, 0, 0.4975], ["S", "4i", 0.4511, 0, 0.0294]], "relaxed_in": "r²SCAN", "starting_structure": "a measured one from the Crystallography Open Database"}, "values": {"sites": {"Tm1": {"Vzz_1e21_V_per_m2": null}, "Tm2": {"Vzz_1e21_V_per_m2": null}, "Tm3": {"Vzz_1e21_V_per_m2": null}, "Tm4": {"Vzz_1e21_V_per_m2": null}, "Tm5": {"Vzz_1e21_V_per_m2": null}, "Tm6": {"Vzz_1e21_V_per_m2": null}, "Tm7": {"Vzz_1e21_V_per_m2": null}, "Tm8": {"Vzz_1e21_V_per_m2": null}, "S1": {"Vzz_1e21_V_per_m2": 1.1, "asymmetry": 0.88, "Vzz_axis": "towards a neighbouring Tm", "isotope": "33S", "quadrupole_coupling_size_MHz": 1.84, "highest_NQR_line_MHz": 1.03}, "S2": {"Vzz_1e21_V_per_m2": -2.43, "asymmetry": 0.46, "Vzz_axis": "at 66° to its shortest bond (to Tm)", "isotope": "33S", "quadrupole_coupling_size_MHz": 4.07, "highest_NQR_line_MHz": 2.11}, "S3": {"Vzz_1e21_V_per_m2": -3.23, "asymmetry": 0.09, "Vzz_axis": "along a", "isotope": "33S", "quadrupole_coupling_size_MHz": 5.43, "highest_NQR_line_MHz": 2.72}, "S4": {"Vzz_1e21_V_per_m2": 1.92, "asymmetry": 0.97, "Vzz_axis": "at 58° to its shortest bond (to Tm)", "isotope": "33S", "quadrupole_coupling_size_MHz": 3.23, "highest_NQR_line_MHz": 1.85}, "S5": {"Vzz_1e21_V_per_m2": -2.52, "asymmetry": 0.58, "Vzz_axis": "along c (towards a neighbouring Tm)", "isotope": "33S", "quadrupole_coupling_size_MHz": 4.23, "highest_NQR_line_MHz": 2.23}, "S6": {"Vzz_1e21_V_per_m2": 1.41, "asymmetry": 0.16, "Vzz_axis": "along a", "isotope": "33S", "quadrupole_coupling_size_MHz": 2.37, "highest_NQR_line_MHz": 1.19}, "S7": {"Vzz_1e21_V_per_m2": 0.96, "asymmetry": 0.71, "Vzz_axis": "at 47° to its shortest bond (to Tm)", "isotope": "33S", "quadrupole_coupling_size_MHz": 1.62, "highest_NQR_line_MHz": 0.874}, "S8": {"Vzz_1e21_V_per_m2": -2.82, "asymmetry": 0.34, "Vzz_axis": "at 82° to its shortest bond (to Tm)", "isotope": "33S", "quadrupole_coupling_size_MHz": 4.73, "highest_NQR_line_MHz": 2.41}, "S9": {"Vzz_1e21_V_per_m2": -3.73, "asymmetry": 0.01, "Vzz_axis": "towards a neighbouring Tm", "isotope": "33S", "quadrupole_coupling_size_MHz": 6.26, "highest_NQR_line_MHz": 3.13}, "S10": {"Vzz_1e21_V_per_m2": 1.87, "asymmetry": 0.66, "Vzz_axis": "at 63° to its shortest bond (to Tm)", "isotope": "33S", "quadrupole_coupling_size_MHz": 3.14, "highest_NQR_line_MHz": 1.68}, "S11": {"Vzz_1e21_V_per_m2": -3.74, "asymmetry": 0.06, "Vzz_axis": "along c (towards a neighbouring Tm)", "isotope": "33S", "quadrupole_coupling_size_MHz": 6.27, "highest_NQR_line_MHz": 3.14}}}, "ground_state": {"method": "r²SCAN", "program": "our DFT code", "energy_above_hull_meV_per_atom": 13, "magnetic_order_without_4f_moments": "none"}, "notes_on_the_results": {"notes": ["In 10²¹ V/m², Vzz comes out as −7.43 (asymmetry 0.15) at Tm1, +6.32 (asymmetry 0.41) at Tm2, +2.49 (asymmetry 0.48) at Tm3, −10.2 (asymmetry 0.19) at Tm4, −6.07 (asymmetry 0.44) at Tm5, +4.43 (asymmetry 0.99) at Tm6, −8.07 (asymmetry 0.86) at Tm7 and −9.3 (asymmetry 0.29) at Tm8. That isn't given as a value, since the 4f electrons are frozen as a round shell, which leaves out their own gradient.", "By Löwdin's projections, S11's p orbital along the axis of Vzz holds 1.63 electrons, and the two across it 1.57 each on average; S3's p orbital along the axis of Vzz holds 1.64 electrons, and the two across it 1.58 each on average; S9's p orbital along the axis of Vzz holds 1.64 electrons, and the two across it 1.58 each on average. These counts move charge from anions to cations, so they compare only between sites with like neighbours, and to about 0.03 electron. In our tests an imbalance of under 0.2 electron followed the gradient poorly.", "Where the asymmetry is near 1, Vzz's sign and axis say little.", "The remaining notes are on the crystal's structure and ground state.", "The ground state's Fermi level lies about 0.6 eV above a gap of about 1.4 eV, with 1 electron between them for every 37 atoms."]}, "run_times": {"this_property": ["Our DFT code, r²SCAN single point with electric field gradients, 2 runs (37 atoms): 17 s (75 k-points) and 31 s (160 k-points) on 16 vCPUs (AMD EPYC).", "Our DFT code, r²SCAN single point (37 atoms, 160 k-points): 56 s on 16 vCPUs (AMD EPYC).", "Together these used 28 vCPU-minutes."]}}